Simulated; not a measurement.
{"formula": "BaRuO4", "space_group": "P2_1/c", "property": "refractive index and optical absorption", "method": {"name": "r²SCAN by independent particles, moved to HSE06's gap, without excitons, local fields, phonons or spin–orbit coupling", "program": "dft", "known_error": "We have no test on magnets, and in our tests on 54 other crystals with direct gaps over 1.2 eV, it missed the refractive index measured below the gap by 3% on average."}, "notes": ["The onsets share the error of HSE06's gap. In our one test on a magnet of a 4d or 5d metal HSE06's gap was about 2 eV wider than the measured one, and in 44 magnetic insulators of 3d metals it missed by 0.7 eV on average.", "The remaining notes are on the crystal's structure and ground state.", "r²SCAN can choose the wrong magnetic order, or give one to a crystal that really has none."], "caution": "Some of these results are doubtful; see the notes after them.", "structure": {"cell": {"a": 7.259, "b": 7.826, "c": 9.076, "beta": 126.64}, "sites": [["Ba", "4e", 0.1707, 0.1571, 0.2771], ["Ru", "4e", 0.3102, 0.6699, 0.1965], ["O", "4e", 0.1077, 0.6602, 0.6123], ["O", "4e", 0.1973, 0.5028, 0.2508], ["O", "4e", 0.3224, 0.621, 0.0111], ["O", "4e", 0.4038, 0.2263, 0.1272]], "relaxed_in": "r²SCAN", "starting_structure": "a calculated one from the Alexandria database"}, "values": {"refractive_index_at_long_wavelengths": 2.05, "electronic_permittivity": 4.21, "refractive_index_at_589_nm": 2.17, "refractive_index_at_589_nm_by_polarisation": {"along b": 2.09, "nearly perpendicular to the ab plane": 2.14, "at 6° from a": 2.27}, "birefringence_at_long_wavelengths": 0.128, "birefringence_at_589_nm": 0.18, "abbe_number": null, "onset_of_direct_absorption_at_1_per_μm_eV": 2.53, "onset_above_band_gap_eV": 0.03, "onset_of_direct_absorption_at_10_per_μm_eV": 2.79, "direct_absorption_at_589_nm_per_μm": 0, "efficiency_of_an_ideal_solar_cell_0.5_μm_thick_by_direct_absorption_percent": 11.5}, "ground_state": {"method": "r²SCAN", "program": "dft", "energy_above_hull_meV_per_atom": 2, "magnetic_order": "antiferromagnetic"}, "notes_on_the_results": {"notes": ["Every transition is moved up by 1.32 eV, which makes the least direct gap 2.51 eV, as in HSE06. That is also its band gap, to within 0.02 eV.", "The transition across r²SCAN's least direct gap is weak: its Kane energy 2|p|²/m is 0.01 eV, as a mean over polarisations. That is summed over the 2 transitions within about 0.03 eV of the lowest. The first transition at that point whose mean Kane energy is 1 eV or more lies 2.31 eV higher.", "The polarisations' onsets lie close together: their spread, from where one reaches 1 per μm to where all do, is 0.05 eV.", "Up to 10 eV, the mean ε₂, smoothed, has 5 peaks, of which the lowest in energy and the most prominent are 1.6 at 2.8 eV, 0.93 at 4.0 eV, 5.2 at 4.9 eV and 4.9 at 6.7 eV.", "The mean index rises by 0.2369 from 656 to 486 nm, for an Abbe number of 4.9, which doesn't count, since the crystal absorbs at or near those wavelengths.", "Sunlight (AM1.5G) offers 6.2 mA/cm² above the band gap of 2.50 eV, of which a film 500 nm thick on a mirror, with no reflection at its front, absorbs 5.7. With only the radiative loss of a perfect absorber with that gap, a film's efficiency would be 11.5%. That is as uncertain as the absorption near the edge.", "The shift exceeds the gap that it corrects, so the strength of the absorption near the edge is uncertain. Where that absorption is strong, the index is uncertain too, even at long wavelengths. In a magnet one shift for all transitions is crude, and those within an ion's own shell, which colour many such crystals, are missing.", "The remaining notes are on the crystal's structure and ground state.", "Without a U, the gap in r²SCAN of a compound with moments on an open d shell can be several times too narrow.", "The ground state leaves out spin–orbit coupling, which is strong on Ru, and can change or remove the moments, and with them the order and any gap."]}, "run_times": {"this_property": ["HSE06 single point with band energies (48 atoms, 12 k-points, bands at 2 k-points, spin-polarised): 6.9 min on 32 vCPUs (AMD EPYC).", "r²SCAN single point with independent-particle optics, 2 runs (48 atoms, 48 k-points, spin-polarised): 72 s (1 k-point for the optics, 144 empty bands) and 54 min (245 empty bands) on 16 vCPUs (AMD EPYC).", "Together these used 19 vCPU-hours."]}}